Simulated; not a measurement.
{"formula": "SbTe5", "space_group": "P2/m", "property": "relaxed structure and formation energy", "method": {"name": "r²SCAN+rVV10", "program": "dft", "known_error": "On layered crystals in our tests, it missed measured formation enthalpies by 0.08 eV per atom and volumes by 1.9% on average. Its competing phases and elements may have used one too. Put on one zero, their energies agreed within 0.13 meV per atom in nine of ten, but about one magnetic run in fifty ended in another state."}, "notes": ["The values with spin–orbit coupling rest on a further run, with no atom moved. All the others leave it out.", "The hull is built from a list of measured and predicted phases of these elements, in the same method. Most of those were relaxed by a learned potential and then loosely by DFT, which in a few left the potential's cell as it was.", "The states at the Fermi level are averaged over about 0.1 eV.", "A label such as Te1 counts that element's sites, in the structure's order.", "The formation energy is relative to rhombohedral Sb and trigonal Te.", "Our list of phases has no other structure of this formula, so none was compared."], "structure": {"cell": {"a": 6.067, "b": 4.423, "c": 7.123, "beta": 95.94}, "sites": [["Sb", "1a", 0, 0, 0], ["Te", "1f", 0, 0.5, 0.5], ["Te", "2m", 0.3078, 0, 0.6839], ["Te", "2n", 0.3032, 0.5, 0.1796]], "relaxed_in": "r²SCAN+rVV10", "before_relaxation": {"source": "a calculated one from the Alexandria database", "space_group": "P2/m", "cell": {"a": 5.9, "b": 4.513, "c": 7.388, "beta": 95.56}, "sites": [["Sb", "1a", 0, 0, 0], ["Te", "1f", 0, 0.5, 0.5], ["Te", "2m", 0.3109, 0, 0.6824], ["Te", "2n", 0.3096, 0.5, 0.1774]]}}, "values": {"formation_energy_eV_per_atom": 0.014, "energy_above_hull_meV_per_atom": 67, "cohesive_energy_eV_per_atom": 2.54, "band_gap_eV": 0.0, "states_at_fermi_level_per_eV_per_atom": 0.46, "unenhanced_sommerfeld_coefficient_mJ_per_K2_per_mol_of_atoms": 1.09, "density_g_per_cm3": 6.64, "volume_Å3_per_atom": 31.68, "magnetic_order": "none", "formation_energy_with_spin_orbit_eV_per_atom": 0.015, "band_gap_with_spin_orbit_eV": 0.0, "states_at_fermi_level_with_spin_orbit_per_eV_per_atom": 0.46, "dimensions_of_bonding": 2, "is_polar": false, "nearest_neighbours_Å": {"Sb–Te": 3.07, "Te–Te": 3.08}, "neighbours": {"Sb": "6 Te at 3.07 Å [SbTe₆ octahedron, angles 86 to 94°]", "Te1": "6 Te (2 at 3.08 and 4 at 3.10 Å)", "Te2": "1 Sb at 3.07 Å and 4 Te (2 at 3.10 and 2 at 3.31 Å)", "Te3": "2 Sb at 3.07 Å and 3 Te (1 at 3.08 and 2 at 3.31 Å)"}, "lowest_mixture_of_other_formulas": [{"formula": "Te", "share_of_atoms": 0.583}, {"formula": "Sb2Te3", "space_group": "R-3m", "share_of_atoms": 0.417, "formation_energy_eV_per_atom": -0.128, "structure_is_from": "the Materials Project"}], "energy_above_that_mixture_meV_per_atom": 67}, "notes_on_the_results": {"notes": ["DFT reaches this structure both by itself and after a learned potential has taken the relaxation's first steps. No distortion of lower symmetry was looked for, except any that an order of spins or orbitals brings, so the crystal may be unstable against one.", "The strongest bonds, judged by their lengths, form layers, and the shortest contact between those is Te–Te at 3.31 Å.", "No moments survive from a start with parallel spins."]}, "run_times": {"relaxation_and_ground_state": ["The learned potential PET-MAD, first guess at the structure, which DFT may not use (6 atoms): 10 s on 4 vCPUs (AMD EPYC).", "r²SCAN+rVV10 single point, 4 runs (6 atoms): from 4 s (180 k-points, light settings) to 6 s (160 k-points, light settings) on 4 vCPUs, summing to 21 s.", "r²SCAN+rVV10 single point, 2 runs (6 atoms, spin-polarised, light settings): 7 s (160 k-points) and 8 s (180 k-points) on 16 vCPUs (Intel Xeon).", "r²SCAN+rVV10 relaxation, 4 runs (6 atoms): from 8 s (72 k-points, 6 steps) to 39 s (200 k-points, 9 steps) on 4 vCPUs, summing to 87 s.", "r²SCAN+rVV10 relaxation (6 atoms, 480 k-points, 11 steps): 37 s on 16 vCPUs (Intel Xeon).", "r²SCAN+rVV10 relaxation (6 atoms, 448 k-points, 13 steps): 6 s on one H100 GPU.", "r²SCAN+rVV10 single point with band energies (6 atoms, 240 k-points, bands at 344 k-points): 31 s on 4 vCPUs (Intel Xeon Platinum 8488C).", "r²SCAN+rVV10 single point with density of states (6 atoms, 96 k-points, 768-point k-mesh for the density of states): 52 s on 4 vCPUs (AMD EPYC 7R43).", "r²SCAN+rVV10+SOC single point with density of states (6 atoms, 96 k-points, 768-point k-mesh for the density of states): 16 s on 16 vCPUs (AMD EPYC).", "Together these used 32 vCPU-minutes and 6 s of an H100."]}}